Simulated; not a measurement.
{"formula": "DyNi4Au", "space_group": "F-43m", "property": "Bader charges", "method": {"name": "r²SCAN, with Bader's analysis of the density", "program": "our DFT code", "known_error": "In our tests on ten compounds of lanthanides with 4f in the core, our DFT code's charge on the lanthanide was 0.03 to 0.08 e higher than VASP's, and no other element's differed by more."}, "notes": ["A Bader charge is not an oxidation state: in a salt it's usually smaller, and in an alloy it also counts how the atoms share the space.", "Our own script averages the atoms' charges, and gives any maximum of the density on a bond between two like atoms of a non-metal or metalloid to those atoms.", "Electrons between the atoms, as in an electride, count as an atom's unless the density has a maximum there.", "The values leave out spin–orbit coupling.", "The remaining notes are on the crystal's structure and ground state.", "Dy is calculated as trivalent, with its 4f electrons held in the core, so their moment and levels are left out. Its PAW file is pslibrary's, regenerated with an added f projector that was set by agreement with VASP.", "The ground state's values with spin–orbit coupling are our DFT code's without it, plus the changes that VASP finds in r²SCAN, since our DFT code can't add it with our PAW files that hold 4f electrons in the core."], "caution": "The crystal's structure or ground state is in some doubt; see the notes after the results.", "structure": {"cell": {"a": 6.908}, "sites": [["Dy", "4a", 0, 0, 0], ["Ni", "16e", 0.6241, 0.6241, 0.6241], ["Au", "4c", 0.25, 0.25, 0.25]], "relaxed_in": "r²SCAN", "starting_structure": "a calculated one from the Materials Project"}, "values": {"mean_charges_e": {"Dy": 1.58, "Ni": -0.22, "Au": -0.69}, "mean_basin_volumes_Å3": {"Dy": 13.9, "Ni": 12.2, "Au": 19.6}}, "ground_state": {"method": "r²SCAN", "program": "our DFT code", "energy_above_hull_meV_per_atom": 22, "magnetic_order_without_4f_moments": "ferromagnetic"}, "notes_on_the_results": {"notes": ["The remaining notes are on the crystal's structure and ground state.", "DFT often gives a metal weak moments, outside its 4f shells, that the real one lacks, so this one's may not be real."]}, "run_times": {"this_property": ["Our DFT code, r²SCAN single point with Bader charges (6 atoms, 10×10×10 k-mesh, spin-polarised): 47 s on 4 vCPUs (AMD EPYC)."]}}